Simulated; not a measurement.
{"formula": "C16H14O5", "space_group": "P2_1", "property": "relaxed structure and formation energy", "method": {"name": "r²SCAN+rVV10", "program": "dft", "known_error": "On molecular and organic crystals with hydrogen in our tests, none with a Hubbard U, it put 14 formation energies 0.1 eV per atom below their measured enthalpies, and made volumes 5% too small, on average. Its competing phases and elements may have used any of our builds. Put on one zero, their energies agreed within 0.13 meV per atom in nine of ten, but about one magnetic run in fifty ended in another state."}, "notes": ["DFT took every step of the relaxation. No distortion of lower symmetry was looked for, except any that an order of spins or orbitals brings, so the crystal may be unstable against one.", "The hull is built from a list of measured and predicted phases of these elements, in the same method. Most of those were relaxed by a learned potential and then loosely by DFT, which in a few left the potential's cell as it was.", "The formation energy leaves out zero-point energy, which matters with so much hydrogen.", "The cohesive energy is relative to free atoms, and not to free molecules.", "An organic compound can lie far above the hull and still keep, since its bonds change only over high barriers.", "The groups are judged by their atoms' distances, and leave out bonds to metals.", "A label such as C1 counts that element's sites, in the structure's order.", "The formation energy is relative to graphite, H₂ molecules and O₂ molecules.", "Our list of phases has no other structure of this formula, so none was compared.", "In a crystal of molecules, the gap in r²SCAN+rVV10 was typically 35 to 45% narrower than by G₀W₀ in our tests."], "caution": "Some of these results are doubtful; see the notes after them.", "values": {"formation_energy_eV_per_atom": -0.288, "energy_above_hull_meV_per_atom": 206, "cohesive_energy_eV_per_atom": 5.15, "band_gap_eV": 4.16, "gap_is_direct": false, "least_direct_gap_eV": 4.22, "density_g_per_cm3": 1.4, "volume_Å3_per_atom": 9.72, "magnetic_order": "none", "covalent_groups_of_non_metals_per_formula_unit": {"C16H14O5": 1}, "dimensions_of_bonding": 0, "is_polar": true, "nearest_neighbours_Å": {"H–O": 0.98, "C–H": 1.08, "C–O": 1.21, "C–C": 1.39}, "neighbours": {"C1, C2, C3, C5, C6, C8, C9, C12, C14 and C15": "1 H at 1.08 to 1.09 Å and 2 C at 1.39 Å (C–C–C 120°)", "C4 and C13": "2 O at 1.21 to 1.34 Å (123 to 125° apart) and 1 C at 1.51 to 1.53 Å", "C7 and C11": "3 C at 1.39 to 1.52 Å", "C10 and C16": "1 H at 1.09 Å, 1 O at 1.41 to 1.44 Å and 2 C at 1.50 to 1.53 Å", "H1, H2, H4, H5, H6, H7, H8, H9, H10, H11, H12 and H13": "1 C at 1.08 to 1.09 Å", "H3": "1 O at 0.99 Å, facing 1 O at 1.74 Å (O–H···O 159°)", "H14": "1 O at 0.98 Å, facing 1 O at 1.86 Å (O–H···O 156°)", "O1 and O4": "1 C at 1.21 Å", "O2 and O5": "1 H at 0.98 to 0.99 Å and 1 C at 1.31 to 1.41 Å", "O3": "2 C at 1.34 and 1.44 Å (115° apart)"}, "lowest_mixture_of_other_formulas": [{"formula": "H2O", "space_group": "R-3", "share_of_atoms": 0.429, "formation_energy_eV_per_atom": -1.067, "structure_is_from": "the Materials Project"}, {"formula": "C", "share_of_atoms": 0.429}, {"formula": "CH4", "space_group": "I-43m", "share_of_atoms": 0.143, "formation_energy_eV_per_atom": -0.258, "structure_is_from": "the Materials Project"}], "energy_above_that_mixture_meV_per_atom": 206}, "structure": {"cell": {"a": 10.131, "b": 6.375, "c": 11.503, "beta": 113.6}, "sites": [["C", "2a", 0.0198, 0.0679, 0.1433], ["C", "2a", 0.0452, 0.7608, 0.9006], ["C", "2a", 0.0508, 0.4166, 0.8156], ["C", "2a", 0.1717, 1, 0.5302], ["C", "2a", 0.1815, 0.8023, 0.9047], ["C", "2a", 0.187, 0.4584, 0.8189], ["C", "2a", 0.2531, 0.6504, 0.8648], ["C", "2a", 0.2701, 0.6006, 0.4198], ["C", "2a", 0.2642, 0.4929, 0.3128], ["C", "2a", 0.3237, 0.922, 0.5555], ["C", "2a", 0.3237, 0.8045, 0.4422], ["C", "2a", 0.3092, 0.5899, 0.2266], ["C", "2a", 0.385, 0.8632, 0.772], ["C", "2a", 0.3641, 0.7929, 0.2498], ["C", "2a", 0.3725, 0.9001, 0.3578], ["C", "2a", 0.4027, 0.6972, 0.8708], ["H", "2a", -0.0105, 0.8789, 0.9315], ["H", "2a", -0.0001, 0.2661, 0.7814], ["H", "2a", 0.0463, 0.2293, 0.45], ["H", "2a", 0.1257, 1.0347, 0.1457], ["H", "2a", 0.2335, 0.526, 0.486], ["H", "2a", 0.2328, 0.9526, 0.9389], ["H", "2a", 0.2221, 0.3347, 0.2967], ["H", "2a", 0.2429, 0.3409, 0.7877], ["H", "2a", 0.3023, 0.5084, 0.1414], ["H", "2a", 0.3968, 0.0562, 0.5788], ["H", "2a", 0.4009, 0.8662, 0.1832], ["H", "2a", 0.4169, 0.0575, 0.3766], ["H", "2a", 0.4461, 0.555, 0.8464], ["H", "2a", 0.4722, 0.1686, 0.9496], ["O", "2a", 0.0891, 0.9074, 0.5648], ["O", "2a", 0.1434, 0.1761, 0.4655], ["O", "2a", 0.3664, 0.7783, 0.6604], ["O", "2a", 0.3825, 0.0505, 0.7892], ["O", "2a", 0.4966, 0.7815, 0.9879]], "relaxed_in": "r²SCAN+rVV10", "before_relaxation": {"source": "a measured one from the Crystallography Open Database", "space_group": "P2_1", "cell": {"a": 10.52, "b": 6.413, "c": 11.72, "beta": 114.11}, "sites": [["C", "2a", 0.008, 0, 0.1545], ["C", "2a", 0.0495, 0.6871, 0.8988], ["C", "2a", 0.0637, 0.3717, 0.8026], ["C", "2a", 0.166, 0.9842, 0.5327], ["C", "2a", 0.1797, 0.745, 0.9063], ["C", "2a", 0.1924, 0.4265, 0.8093], ["C", "2a", 0.2518, 0.6136, 0.8619], ["C", "2a", 0.2573, 0.5981, 0.4159], ["C", "2a", 0.2593, 0.495, 0.3127], ["C", "2a", 0.3125, 0.9061, 0.5599], ["C", "2a", 0.3165, 0.7931, 0.4483], ["C", "2a", 0.3185, 0.5892, 0.2403], ["C", "2a", 0.3771, 0.8414, 0.7742], ["C", "2a", 0.378, 0.7829, 0.2731], ["C", "2a", 0.3786, 0.8861, 0.3771], ["C", "2a", 0.3946, 0.6737, 0.8701], ["H", "2a", 0.001, 0.7753, 0.9299], ["H", "2a", 0.0254, 0.244, 0.7678], ["H", "2a", 0.0615, 0.1986, 0.453], ["H", "2a", 0.096, 0.9622, 0.1608], ["H", "2a", 0.2157, 0.5354, 0.4636], ["H", "2a", 0.218, 0.8726, 0.9413], ["H", "2a", 0.2208, 0.3624, 0.2923], ["H", "2a", 0.2399, 0.3368, 0.778], ["H", "2a", 0.3181, 0.522, 0.1698], ["H", "2a", 0.3782, 0.0231, 0.5833], ["H", "2a", 0.4186, 0.8457, 0.2246], ["H", "2a", 0.4203, 0.0165, 0.399], ["H", "2a", 0.4399, 0.5515, 0.8528], ["H", "2a", 0.4855, 0.1664, 0.9618], ["O", "2a", 0.0848, 0.8971, 0.5647], ["O", "2a", 0.1407, 0.1587, 0.4676], ["O", "2a", 0.3512, 0.7574, 0.6615], ["O", "2a", 0.381, 0.0262, 0.7932], ["O", "2a", 0.4817, 0.7603, 0.987]]}}, "measured": ["Measured at 150 K: a = 10.520 Å, b = 6.413 Å, c = 11.720 Å and β = 114.11° (Mughal et al., Acta Crystallographica E, 2004; COD 2203227). The relaxed volume is 5.7% smaller. In the measured cell, the relaxed fractional coordinates put the farthest atom 0.52 Å from its measured place."], "notes_on_the_results": {"notes": ["The crystal's relaxation moved far from the starting structure.", "Its volume ends 6% smaller than in the measured structure from which it began. The calculation leaves out thermal and zero-point expansion.", "The strongest bonds, judged by their lengths, form separate C₁₆H₁₄O₅ groups, and the shortest contact between those is H–O at 1.74 Å. Between atoms other than H it is O–O at 2.68 Å.", "Started from a learned potential's guess instead, DFT ends with 60 of the 70 atoms over 0.15 Å from the places that are given, by up to 0.95 Å for H, in a cell that is strained by up to 4%. That is 8 meV lower for all 70 atoms together.", "No moments survive from a start with parallel spins.", "The band gap is indirect, from Γ to the zone-boundary point k = (0.5, 0, 0). The least direct gap lies at a point near k = (0.26, 0, −0.02). Here k is in the reciprocal axes of the conventional cell."]}, "run_times": {"relaxation_and_ground_state": ["The learned potential PET-MAD, first guess at the structure, which DFT may not use (70 atoms): 60 s on 4 vCPUs (AMD EPYC).", "r²SCAN+rVV10 single point, 2 runs (70 atoms, 18 k-points, spin-polarised): 39 to 47 s each on 16 vCPUs (Intel Xeon).", "r²SCAN+rVV10 relaxation, 5 runs (70 atoms): from 36 s (18 k-points, 12 steps) to 1.7 min (18 k-points, 13 steps) on 16 vCPUs, summing to 5.5 min.", "r²SCAN+rVV10 single point with band energies, 2 runs (70 atoms, 18 k-points): 29 s (bands at 21 k-points) and 57 s (bands at 55 k-points) on 16 vCPUs (Intel Xeon).", "Together these used 2.3 vCPU-hours."]}}